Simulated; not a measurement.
{"formula": "Ca5Ag2Si2", "space_group": "Cmce", "property": "optical response and colour of a metal", "method": {"name": "r²SCAN", "program": "dft", "known_error": "In our tests on 21 metals, its reflectance near 633 nm missed the measured one by 4 percentage points in the median, but by 19 to 28 in copper, TiN and AuAl₂, and in an earlier test by 38 in VN."}, "notes": ["The spectrum is that of independent particles, without local fields or spin–orbit coupling. The free electrons' damping isn't calculated, but taken as 0.1 eV. The transitions between bands are smeared by 0.1 eV, and their lifetimes, which would smooth peaks and dips, are left out.", "A reflectance is a flat surface's at normal incidence, and the colour is that of its mirror reflection in daylight. They and ε are means over polarisations. The film is free-standing and has that mean ε, and the sunlight is AM1.5G. The sphere is far smaller than the wavelength, and a value for a range is a mean over photon energy. The dip is the lowest clear local minimum from 390 to 750 nm, and its place is only rough.", "r²SCAN puts the filled d bands of Ag too high, so any transitions from them begin too low, in a true metal by some tenths of an eV.", "The lowest plasmon is taken as the first energy at which ε₁ rises through zero with an ε₂ under 2, or under 5 if that zero is sharp. The strongest peak of energy loss can lie far higher. Over 8 eV ε₁ often grazes zero, so the plasmon can be many eV wide, and another zero could have counted. Its energy hasn't been tested against measurement."], "values": {"unscreened_plasma_energy_of_free_electrons_eV": 1.95, "least_unscreened_plasma_energy_over_polarisations_eV": 1.84, "polarisation_of_plasmon_and_onset": "along c", "lowest_plasmon_eV": 11.37, "interband_onset_eV": null, "reflectance_percent": {"450 nm": 55, "550 nm": 38, "633 nm": 43, "650 nm": 44}, "permittivity_at_633_nm": {"ε1": 1.6, "ε2": 12}, "dip_in_reflectance": {"wavelength_nm": 560, "reflectance_percent": 38}, "interband_ε2": {"0.5 eV": 53, "0.75 eV": 34, "1 eV": 22, "1.25 eV": 11, "1.5 eV": 9.3, "2 eV": 12, "3 eV": 8.2, "5 eV": 3.9}, "colour_CIELAB": {"L*": 71, "a*": 5, "b*": -13, "C*": 14}, "sunlight_absorbed_by_an_opaque_piece_percent": 50, "daylight_through_a_10_nm_film_percent": 36, "width_of_hyperbolic_range_eV": 0.0, "absorption_of_a_small_sphere_in_water_um2_per_um3": {"400 to 700 nm": 21, "700 to 1350 nm": 9.8}, "mean_interband_ε2_from_800_to_2500_nm": 23}, "structure": {"cell": {"a": 16.024, "b": 7.718, "c": 7.736}, "sites": [["Ca", "4a", 0, 0, 0], ["Ca", "16g", 0.1322, 0.1789, 0.3229], ["Ag", "8d", 0.2143, 0, 0], ["Si", "8f", 0, 0.1117, 0.6116]], "relaxed_in": "r²SCAN", "starting_structure": "a calculated one from the Alexandria database"}, "ground_state": {"method": "r²SCAN", "program": "dft", "energy_above_hull_meV_per_atom": 72, "magnetic_order": "none"}, "notes_on_the_results": {"notes": ["The free electrons' plasma energy is 1.95 eV (1.8 along a, 2.0 along b and 2.0 along c). The plasmon is given for light polarised along c, where the crystal conducts best. That polarisation's ε₁ first rises through zero at 1.40 eV, but with an ε₂ of 6.3 that is too damped to count as a plasmon. The lowest zero that is sharp, or has little loss, is the plasmon at 11.37 eV.", "Up to 8 eV, the mean ε₂ of the transitions between bands has local peaks of 19 at 2.5 eV and 4.7 at 5.4 eV. For light polarised along c, the ε₂ of the transitions between bands is already over 1 at 0.3 eV, the lowest energy that is looked at, so no onset is given. A clear window, in which it stays under 1 just above the plasmon, is looked for only where the plasmon lies under 5 eV.", "At 633 nm, by axis, ε is 4.3 + 14i along a, −0.46 + 11i along b and 1.0 + 11i along c. Depending on the polarisation, it reflects 44% along a, 44% along b and 42% along c, a contrast of 2 points.", "Between 0.5 and 5 eV, a small sphere of it in water absorbs with its most prominent peak at 3.91 eV, where its cross-section for each volume is 90 μm² per μm³ and ε is −2.0 + 3.7i for the polarisation that absorbs most. The sphere's plasmon needs ε₁ near −3.5 and a small ε₂.", "From 5.47 eV to 5.80 eV, ε₁ is negative for one polarisation and positive for another, and that is the widest of several such stretches. But to count as hyperbolic it has to be larger in size than ε₂ in both, and no such range is 0.05 eV wide. Within that stretch it comes nearest at 5.60 eV, where ε is 0.42 + 4.2i along a, −0.58 + 4.8i along b and −0.43 + 4.8i along c."]}, "run_times": {"this_property": ["r²SCAN single point with independent-particle optics (18 atoms, 144 k-points, 36-point k-mesh for the optics, 279 bands, k·p interpolation between the k-points): 34 s on 16 vCPUs (AMD EPYC)."]}}